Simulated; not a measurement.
{"material": "amorphous Si₂₉Ga₈Te₆₃", "family": "infrared chalcogenide glasses", "design": {"base": "Te", "second": "Ga", "second_percent": 8, "third": "Si", "third_percent": 29, "fourth": null, "fourth_percent": 0}, "nominal_atomic_percent": {"Ga": 8.0, "Si": 29.0, "Te": 63.0}, "method": "One cell of this glass, which learned potentials quenched from the melt and DFT then relaxed. One cell's values scatter about the glass's. The melts were cooled under a load, which was chosen to bring six trial glasses near their measured densities. So fast a quench leaves more disorder than a real glass has, and the composition may really crystallise or unmix. VASP then calculated the cells in r²SCAN+rVV10 at one k-point, without spin. A cell counts as relaxed if no force is over 0.15 eV/Å. A learned potential proposes how the ions follow a strain or a field, and directions in which it slides are pinned. That can leave one cell's modulus a fifth too high. The moduli are Voigt's averages, an upper bound. Neighbours are counted within 0.4 Å of the sum of their covalent radii but not across four-membered rings, and their means are over the atoms. The mean bond length averages each kind of bond's median. The formation energy is from the elements' crystals and molecules, whose runs had their own cutoff and k-meshes, with no correction. The electrons' responses are plain r²SCAN's. The spectrum is of independent electrons on a finer mesh, with the empty bands raised by HSE06's shift. Tauc's line is fitted where α is 100,000 to 400,000 per cm. The index is at 1550 nm, from that spectrum alone. The index leaves out the defects' absorption, below the Tauc gap or under 0.25 eV in r²SCAN. A nearly gapless cell's index can be a fifth from the others'.", "check_against_measurements": {"summary": "Against measurements on chalcogenide films and glasses, this method's mean error, and its root-mean-square error in a change, were: density 3% low and 4% (32 cases, and 1 with no value); Young's modulus 14% low and 20% (32 cases); index 7% high and 11% (18 cases); dielectric constant κ 4% high and 24% (8 cases, and 2 with no value); Tauc gap 22% low and 29% (27 cases). Over amorphous materials of all sorts, they were 1% high and 2% for 50 bond lengths, and 1% high and 13% for 53 coordination numbers. Between like materials the Tauc gap did no better than predicting no change. There were too few cases to judge dielectric constant κ. No formation energy or thermal conductivity was compared.", "properties": {"density": {"bar": "met", "least_change_taken_as_resolved": "10%"}, "Young's modulus": {"bar": "missed, with an error in a change of 20%, against a bar of 13% and 44% for predicting no change", "least_change_taken_as_resolved": "22%"}, "refractive index": {"bar": "missed, with an error in a change of 11%, against a bar of 3.5% and 22% for predicting no change", "least_change_taken_as_resolved": "13%"}, "mean bond length": {"bar": "missed, with an error in a change of 2.7% among films, against a bar of 2% and 22% for predicting no change", "least_change_taken_as_resolved": "4%"}, "mean coordination number": {"bar": "missed, with an error in a change of 13% (15% among films), against a bar of 10% and 69% for predicting no change", "least_change_taken_as_resolved": "17%"}}, "failed": {"Tauc gap, between like materials": "an error in a change of 29%, against a bar of 9% and 24% for predicting no change"}}, "atoms_in_the_cell": {"Ga": 8, "Si": 29, "Te": 63}, "density_g_per_cm3": 4.496, "youngs_modulus_gpa": 19.915, "mean_coordination": 2.82, "mean_bond_length_angstrom": 2.549, "formation_energy_ev_per_atom": -0.057, "static_dielectric_constant": 9.773, "refractive_index": 2.883, "tauc_gap_ev": 1.266, "bulk_modulus_gpa": 14.827, "shear_modulus_gpa": 7.803, "electronic_dielectric_constant": 7.815, "hse06_gap_between_levels_at_gamma_ev": 1.182, "failures": [], "structure_from_the_learned_potential": {"cubic_cell_side_angstrom": 15.073, "positions_angstrom": {"Ga": [[8.857, 9.305, 11.721], [5.524, 3.997, 3.677], [0.499, 14.227, 11.012], [8.243, 7.221, 5.207], [14.762, 14.991, 5.589], [8.119, 13.528, 6.329], [9.629, 0.298, 9.404], [5.529, 11.851, 4.197]], "Si": [[13.155, 1.097, 8.046], [6.244, 14.329, 9.926], [0.826, 11.312, 0.375], [14.63, 14.497, 14.769], [0.64, 9.98, 11.789], [4.668, 6.464, 5.893], [13.789, 2.478, 1.545], [7.792, 13.333, 14.315], [0.369, 14.649, 1.867], [2.753, 4.788, 12.913], [8.565, 12.097, 2.624], [0.417, 3.271, 10.464], [9.02, 12.869, 12.318], [12.562, 4.983, 3.841], [0.947, 11.634, 8.878], [11.715, 5.86, 1.833], [7.717, 12.599, 10.314], [5.092, 4.45, 14.96], [2.318, 11.193, 3.263], [5.785, 4.552, 6.601], [10.695, 9.287, 2.987], [13.385, 6.831, 10.772], [2.185, 12.219, 5.395], [10.582, 7.737, 8.484], [8.019, 14.324, 2.87], [10.475, 7.431, 6.181], [11.31, 5.878, 11.408], [3.509, 5.189, 9.202], [8.705, 5.44, 14.15]], "Te": [[4.233, 6.231, 3.436], [9.546, 12.845, 8.507], [4.692, 3.175, 12.81], [0.443, 3.762, 12.914], [7.187, 11.288, 0.629], [7.972, 11.21, 4.964], [10.136, 7.358, 13.153], [2.144, 13.847, 9.031], [6.011, 4.956, 9.071], [0.346, 10.915, 6.502], [5.653, 14.275, 7.398], [12.179, 8.242, 1.213], [14.992, 5.578, 3.371], [6.399, 9.777, 12.53], [4.423, 14.181, 11.623], [6.508, 6.524, 14.635], [8.95, 0.071, 0.657], [1.535, 14.879, 13.285], [1.135, 1.967, 2.085], [9.211, 0.283, 4.836], [6.059, 15.067, 13.717], [0.372, 9.834, 2.382], [3.104, 6.622, 11.255], [14.012, 5.005, 0.805], [12.758, 1.1, 14.775], [13.883, 1.239, 10.559], [14.472, 5.166, 9.166], [11.837, 5.263, 6.182], [2.324, 10.497, 13.578], [6.219, 8.312, 6.48], [14.502, 7.956, 12.762], [4.586, 2.575, 5.699], [2.253, 14.687, 5.226], [2.024, 9.52, 9.748], [14.666, 2.367, 6.542], [7.856, 4.56, 5.125], [14.183, 11.886, 10.716], [13.306, 13.766, 7.419], [4.38, 11.645, 6.636], [12.909, 8.605, 9.057], [2.692, 2.771, 9.5], [13.678, 13.955, 3.438], [4.378, 9.887, 2.953], [5.507, 14.309, 3.273], [12.147, 2.524, 3.429], [13.698, 12.157, 14.551], [8.453, 8.187, 2.749], [8.654, 9.124, 9.142], [2.512, 6.411, 7.21], [5.871, 10.857, 10.06], [2.428, 13.106, 1.467], [9.756, 4.451, 1.188], [10.086, 5.416, 9.326], [8.682, 3.471, 12.582], [11.734, 9.406, 5.278], [10.331, 14.996, 11.893], [7.213, 1.433, 9.193], [10.966, 11.679, 2.208], [11.48, 3.693, 12.61], [10.855, 2.018, 7.956], [10.654, 11.007, 12.568], [5.916, 2.721, 1.485], [2.869, 5.654, 0.202]]}}, "structure_relaxed_by_dft": {"cubic_cell_side_angstrom": 15.148, "positions_angstrom": {"Ga": [[8.805, 9.393, 11.696], [5.555, 3.972, 3.712], [0.624, 14.277, 11.011], [8.274, 7.129, 5.299], [14.939, 14.982, 5.556], [8.052, 13.654, 6.509], [9.94, 0.388, 9.617], [5.38, 11.751, 4.367]], "Si": [[13.352, 1.149, 8.004], [6.534, 14.788, 9.891], [0.806, 11.426, 0.143], [14.727, 14.674, 14.763], [0.617, 10.056, 11.692], [4.715, 6.445, 5.916], [13.885, 2.511, 1.604], [7.902, 13.427, 14.392], [0.337, 14.705, 1.815], [2.725, 4.878, 12.992], [8.535, 12.128, 2.727], [0.383, 3.337, 10.539], [9.169, 12.988, 12.404], [12.644, 5.004, 3.957], [0.873, 11.686, 8.764], [11.768, 5.854, 1.953], [7.869, 12.965, 10.404], [5.126, 4.506, 15.054], [2.218, 11.099, 3.094], [5.742, 4.479, 6.627], [10.64, 9.27, 3.046], [13.393, 6.913, 10.863], [2.018, 11.972, 5.303], [10.55, 7.75, 8.55], [7.974, 14.345, 2.976], [10.507, 7.379, 6.247], [11.334, 5.955, 11.548], [3.438, 5.278, 9.235], [8.771, 5.535, 14.349]], "Te": [[4.429, 6.308, 3.435], [9.698, 13.049, 8.58], [4.645, 3.232, 12.901], [0.416, 3.82, 13.0], [7.307, 11.347, 0.603], [7.883, 11.263, 5.084], [10.114, 7.458, 13.254], [2.224, 13.803, 9.039], [5.915, 4.903, 9.111], [15.139, 11.001, 6.443], [5.704, 14.038, 7.631], [12.124, 8.225, 1.267], [15.068, 5.619, 3.485], [6.386, 9.941, 12.446], [4.66, 14.486, 11.587], [6.534, 6.597, 14.722], [8.956, 0.058, 0.788], [1.59, 15.033, 13.308], [1.161, 1.923, 2.108], [9.174, 0.263, 4.904], [6.18, 0.05, 13.794], [0.359, 9.767, 2.003], [3.103, 6.716, 11.311], [14.122, 5.052, 0.931], [12.823, 1.177, 14.884], [14.037, 1.23, 10.536], [14.546, 5.278, 9.268], [11.931, 5.262, 6.31], [2.329, 10.704, 13.407], [6.299, 8.213, 6.651], [14.582, 8.08, 12.79], [4.627, 2.466, 5.686], [2.312, 14.457, 5.248], [1.914, 9.525, 9.608], [14.944, 2.317, 6.495], [7.882, 4.476, 5.231], [14.255, 11.992, 10.685], [13.408, 13.878, 7.413], [3.934, 10.943, 6.461], [12.854, 8.657, 9.155], [2.664, 2.872, 9.606], [13.734, 14.016, 3.404], [4.38, 9.999, 2.643], [5.453, 14.235, 3.366], [12.25, 2.531, 3.515], [13.739, 12.364, 14.467], [8.413, 8.139, 2.848], [8.722, 9.301, 9.085], [2.495, 6.417, 7.161], [6.028, 11.258, 10.018], [2.359, 13.128, 1.407], [9.845, 4.434, 1.269], [10.078, 5.459, 9.478], [8.736, 3.57, 12.768], [11.73, 9.341, 5.314], [10.781, 14.916, 12.052], [7.738, 1.791, 9.743], [10.96, 11.688, 2.351], [11.532, 3.758, 12.738], [11.068, 2.074, 8.008], [10.686, 11.007, 12.522], [5.936, 2.744, 1.473], [2.895, 5.721, 0.222]]}}, "run_times": ["melt and quench on a learned NEP in LAMMPS, and an anneal on PET-MAD-S 1.6, 6 runs (100 atoms): 722 to 1,086 s each on 4 vCPUs (AMD EPYC).", "r²SCAN+rVV10 relaxation in VASP, 6 runs (100 atoms): 335 to 1,152 s each on 16 vCPUs (AMD EPYC, Intel Xeon).", "r²SCAN response to a field in VASP, 4 runs (100 atoms): 1,096 to 4,306 s each on 16 vCPUs (AMD EPYC, Intel Xeon).", "r²SCAN+rVV10 force constants in VASP, 4 runs (100 atoms): 498 to 764 s each on 16 vCPUs (AMD EPYC).", "r²SCAN+rVV10 elastic constants in VASP, 6 runs (100 atoms): 857 to 1,865 s each on 16 vCPUs (AMD EPYC, Intel Xeon).", "HSE06 levels in VASP, 4 runs (100 atoms): 131 to 270 s each on 16 vCPUs (AMD EPYC, Intel Xeon).", "r²SCAN optical spectrum in VASP, 4 runs (100 atoms): 460 to 869 s each on 16 vCPUs (AMD EPYC, Intel Xeon)."]}